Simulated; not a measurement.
{"formula": "Li3Ga2", "space_group": "R-3m", "property": "surface energy and work function", "of": {"face": "(0 0 0 1)", "terminations": ["Li, with Li at 0.97 Å and Ga at 1.85 Å beneath it as cut", "Li, with Ga at 0.88 Å beneath it as cut"]}, "method": {"name": "r²SCAN on a slab", "program": "dft", "known_error": "In our r²SCAN tests, work functions were 0.2 eV too low on average and up to 0.7 (37 faces of 16 crystals), and five elements' mean surface energies within 21% of measurement; compounds' are untested."}, "notes": ["The surface stress is rough: in our test on one face of a metal, it went from 0.8 to 1.9 N/m with the mesh and the thickness.", "The cut breaks 37.1 Li–Ga (2.75 to 3.11 Å) and 37.1 Li–Li (2.68 to 3.16 Å) bonds per nm², for the two new faces together.", "The slab's two sides differ, so its energy and stress are their means, and any pair of numbers is in the order of the terminations.", "The slab is bare and stoichiometric. A learned potential (PET-OMat) chose its cut and starting positions, from which r²SCAN relaxed it, with its middle held. A reconstruction may have been missed, and no other thickness was tried."], "values": {"mean_surface_energy_J_per_m2": 0.66, "work_function_eV": [2.89, 2.44], "mean_tensile_surface_stress_averaged_over_directions_N_per_m": 0.6, "outer_atoms_move_out_from_slab_middle_A": [{"Li": -0.08}, {"Li": 0.12}]}, "structure": {"cell": {"a": 4.321, "c": 13.802}, "sites": [["Li", "3a", 0, 0, 0], ["Li", "6c", 0, 0, 0.4039], ["Ga", "6c", 0, 0, 0.199]], "relaxed_in": "r²SCAN", "starting_structure": "a measured one from the Crystallography Open Database", "slab": {"atoms": 15, "thickness_A": 13.8, "surface_cell": {"a": 4.32, "b": 4.32, "gamma": 120.0}}}, "ground_state": {"method": "r²SCAN", "program": "dft", "energy_above_hull_meV_per_atom": 0, "magnetic_order": "none"}, "notes_on_the_results": {"notes": ["Another cut of this face gives 0.71 J/m²."]}, "run_times": {"this_property": ["The learned potential PET-OMat, first guess at the structure, which DFT may not use (5 atoms): 9 s on 4 vCPUs (AMD EPYC).", "The learned potential PET-OMat, screening and relaxations of candidate slabs, 3 runs (at most 112 atoms): from 30 s (1 face) to 2.3 min (15 faces) on 16 vCPUs (AMD EPYC), summing to 3.6 min.", "r²SCAN relaxation in a fixed cell, 5 runs (cell with vacuum): from 9 s (15 atoms, 81 k-points, 4 steps) to 53 s (50 atoms, 35 k-points, 4 steps) on 16 vCPUs (AMD EPYC), summing to 2.1 min.", "r²SCAN single point, 4 runs: from 15 s (15 atoms, 169 k-points, cell with vacuum) to 29 s (5 atoms, 2,860 k-points) on 4 vCPUs (AMD EPYC), summing to 89 s.", "r²SCAN single point, 6 runs: from 15 s (20 atoms, 169 k-points, cell with vacuum) to 72 s (50 atoms, 77 k-points, cell with vacuum) on 16 vCPUs (AMD EPYC), summing to 3.1 min.", "Together these used 2.5 vCPU-hours.", "These runs were for 5 cuts of its faces together."]}}